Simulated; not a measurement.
{"formula": "AgAlTeS", "space_group": "I2_12_12_1", "property": "electric field gradients and quadrupole couplings", "method": {"name": "r²SCAN+rVV10", "program": "dft", "known_error": "In our tests on 74 crystals, 83 quadrupole couplings of various elements lay typically 10% from the measured ones, and within 25% four times in five, though small ones can be far off."}, "notes": ["The gradients are for atoms at rest. Vzz is the tensor's principal value of largest size. A coupling is the size of eQVzz/h, for the isotope's tabulated quadrupole moment Q (Stone, IAEA, INDC(NDS)-0833, 2021).", "Spin–orbit coupling is left out, which can move the gradients at and beside Te. In our tests it moved some heavy elements' by next to nothing, and Bi's in Bi₂Se₃ by over half.", "The remaining notes are on the crystal's structure and ground state.", "r²SCAN+rVV10 puts Cu's and Ag's filled d levels too high, so such a compound's gap is typically 0.6 to 1.1 eV too narrow, and can close."], "caution": "Some of these results are doubtful; see the notes after them.", "values": {"sites": {"Ag": {"Vzz_1e21_V_per_m2": 3.69, "asymmetry": 0.97}, "Al": {"Vzz_1e21_V_per_m2": -0.44, "asymmetry": 0.85, "Vzz_axis": "at 34° to its shortest bond (to S)", "isotope": "27Al", "quadrupole_coupling_size_MHz": 1.56, "highest_NQR_line_MHz": 0.422}, "Te": {"Vzz_1e21_V_per_m2": 15.7, "asymmetry": 0.43}, "S": {"Vzz_1e21_V_per_m2": -7.27, "asymmetry": 0.3, "isotope": "33S", "quadrupole_coupling_size_MHz": 12.2, "highest_NQR_line_MHz": 6.19}}}, "structure": {"cell": {"a": 5.844, "b": 6.264, "c": 11.018}, "sites": [["Ag", "4c", 0, 0.25, 0.0933], ["Al", "4c", 0, 0.25, 0.6125], ["Te", "4a", 0.2596, 0, 0.25], ["S", "4b", 0.25, 0.5547, 0]], "relaxed_in": "r²SCAN+rVV10", "starting_structure": "a calculated one from the Open Quantum Materials Database"}, "ground_state": {"method": "r²SCAN+rVV10", "program": "dft", "energy_above_hull_meV_per_atom": 66, "magnetic_order": "none"}, "notes_on_the_results": {"notes": ["By Löwdin's projections, Al's p orbital along the axis of Vzz holds 0.54 electrons, and the two across it 0.59 each on average. These counts move charge from anions to cations, so they compare only between sites with like neighbours, and to about 0.03 electron. In our tests an imbalance of under 0.2 electron followed the gradient poorly.", "Where the asymmetry is near 1, Vzz's sign and axis say little."]}, "run_times": {"this_property": ["r²SCAN+rVV10 single point with electric field gradients (8 atoms, 200 k-points): 13 s on 4 vCPUs (AMD EPYC).", "r²SCAN+rVV10 single point (8 atoms, 200 k-points): 16 s on 4 vCPUs (AMD EPYC).", "Together these used 1.9 vCPU-minutes."]}}